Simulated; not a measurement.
{"material": "amorphous Hf₀.₉Y₀.₁O₁.₉₅ on 4H-SiC", "family": "amorphous insulators on GaN and silicon carbide", "design": {"channel": "4H-SiC", "host": "Hf", "guest": "Y", "share": 0.1, "nitrogen": 0}, "what": "one periodic stack of amorphous Hf₀.₉Y₀.₁O₁.₉₅ and 4H-SiC(0001), with two interfaces", "formula": "Hf32Y4C120H24O82Si120", "method": "Quenched from the melt with the learned potential PET-MAD, and partly relaxed in r²SCAN with the channel's inner planes held. The barriers use this stack's line-up, HSE06 edges for the channel, and dielectric-dependent PBE0 edges for the vibrating glass. The channel is two mirrored halves, whose backs are capped with hydrogen and face each other across a gap.", "check_against_measurements": {"summary": "Barriers for holes were compared with 18 photoemission values from three groups, mostly of simple oxides on GaN. A change of insulator within one group's values was 0.63 eV off, against 1.03 eV for predicting no change, but among the metal oxides alone it was hardly better than predicting no change. Barriers for electrons failed the same check (1.6 eV off, no better than no change), and oxynitrides, the interface's own dipole and the other properties are unchecked.", "properties": {"barrier for holes": {"bar": "missed, with an error in a change of 0.63 eV, where 0.5 was allowed and predicting no change gives 1.03", "least_change_taken_as_resolved": "0.65 eV"}}, "failed": {"barrier for electrons": "an error in a change of 1.63 eV, against a bar of 0.50 and 1.60 for predicting no change"}}, "known_limit": "Against 12 measured cases on GaN and SiC, ten of this method's conduction edges were within about 0.8 eV, as often high as low. MgO's was about 3 eV too low, and that of an oxide of Al and Ti 1.5 eV too high. So a change in the barrier for electrons between insulators was no better than predicting none.", "caveats": ["By our own rule, a cell is partly crystallised if its cations' strongest Bragg peak is over half a perfect crystal's. Glassy ones have 0.15 to 0.4 of it, and some lie between.", "The hybrid's gaps of these glasses can miss those of real films by about 2 eV either way. Silica's is 9.9 eV against a measured 8.9 (Afanas'ev and Stesmans, 2000), and MgO's barriers on GaN are 2.3 eV for holes and 0.1 for electrons, against a measured 1.2 and 2.8 (Supardan and colleagues, 2019)."], "against_photoemission": "This very pair wasn't compared. In the check's HfO₂ on 4H-SiC, the insulator's conduction edge over the channel's valence edge is 0.23 eV above one group's measured value, and the barrier for holes is 0.57 eV above one group's measured value. This design may miss by another amount.", "quench_ps": 13.8, "partly_crystallised": false, "strongest_bragg_peak_of_the_cations": 0.302, "barriers_ev": {"electrons": 0.684, "holes": 2.35}, "r2scan_gap_at_one_k_point_ev": 2.839, "largest_force_left_ev_angstrom": 0.069, "structure_from_learned_potential": {"lattice_angstrom": [[9.228, 5.328, 0.0], [-9.228, 5.328, 0.0], [0.0, 0.0, 44.848]], "sites_fractional": [["Si", 0.0056, 0.5091, 0.6098], ["Si", 0.1751, 0.8429, 0.6114], ["Si", 0.007, 0.0084, 0.6122], ["Si", 0.173, 0.3425, 0.6107], ["Si", 0.3407, 0.676, 0.6122], ["Si", 0.3384, 0.1759, 0.6116], ["Si", 0.5067, 0.5095, 0.6124], ["Si", 0.6747, 0.8451, 0.613], ["Si", 0.5045, 0.0079, 0.6121], ["Si", 0.6711, 0.3388, 0.6105], ["Si", 0.8438, 0.6772, 0.6115], ["Si", 0.8408, 0.176, 0.6113], ["C", 0.1747, 0.6758, 0.5974], ["C", 0.3392, 0.0088, 0.5974], ["C", 0.1704, 0.1739, 0.5974], ["C", 0.3397, 0.5089, 0.5979], ["C", 0.5059, 0.8406, 0.5981], ["C", 0.5039, 0.3416, 0.5974], ["C", 0.6741, 0.6759, 0.5987], ["C", 0.8404, 0.0078, 0.5978], ["C", 0.6716, 0.171, 0.5975], ["C", 0.8382, 0.5083, 0.5967], ["C", 0.0079, 0.8427, 0.5976], ["C", 0.0057, 0.3409, 0.5967], ["Si", 0.1684, 0.6684, 0.5551], ["Si", 0.3344, 0.0015, 0.5552], ["Si", 0.1668, 0.1675, 0.5551], ["Si", 0.3344, 0.5016, 0.5553], ["Si", 0.501, 0.8345, 0.5555], ["Si", 0.5003, 0.3348, 0.5553], ["Si", 0.6679, 0.6682, 0.5557], ["Si", 0.8344, 0.0011, 0.5554], ["Si", 0.6672, 0.1668, 0.5552], ["Si", 0.8339, 0.5016, 0.5549], ["Si", 0.0012, 0.835, 0.5552], ["Si", 0.0007, 0.3341, 0.5548], ["C", 0.1667, 0.5, 0.541], ["C", 0.3333, 0.8333, 0.541], ["C", 0.1667, 1.0, 0.541], ["C", 0.3333, 0.3333, 0.541], ["C", 0.5, 0.6667, 0.541], ["C", 0.5, 0.1667, 0.541], ["C", 0.6667, 0.5, 0.541], ["C", 0.8333, 0.8333, 0.541], ["C", 0.6667, 1.0, 0.541], ["C", 0.8333, 0.3333, 0.541], ["C", 0.0, 0.6667, 0.541], ["C", 0.0, 0.1667, 0.541], ["Si", 0.1667, 0.5, 0.4988], ["Si", 0.3333, 0.8333, 0.4988], ["Si", 0.1667, 1.0, 0.4988], ["Si", 0.3333, 0.3333, 0.4988], ["Si", 0.5, 0.6667, 0.4988], ["Si", 0.5, 0.1667, 0.4988], ["Si", 0.6667, 0.5, 0.4988], ["Si", 0.8333, 0.8333, 0.4988], ["Si", 0.6667, 1.0, 0.4988], ["Si", 0.8333, 0.3333, 0.4988], ["Si", 0.0, 0.6667, 0.4988], ["Si", 0.0, 0.1667, 0.4988], ["C", 0.1667, 0.6667, 0.4847], ["C", 0.3333, 0.0, 0.4847], ["C", 0.1667, 0.1667, 0.4847], ["C", 0.3333, 0.5, 0.4847], ["C", 0.5, 0.8333, 0.4847], ["C", 0.5, 0.3333, 0.4847], ["C", 0.6667, 0.6667, 0.4847], ["C", 0.8333, 0.0, 0.4847], ["C", 0.6667, 0.1667, 0.4847], ["C", 0.8333, 0.5, 0.4847], ["C", 0.0, 0.8333, 0.4847], ["C", 0.0, 0.3333, 0.4847], ["Si", 0.1667, 0.6667, 0.4426], ["Si", 0.3333, 0.0, 0.4426], ["Si", 0.1667, 0.1667, 0.4426], ["Si", 0.3333, 0.5, 0.4426], ["Si", 0.5, 0.8333, 0.4426], ["Si", 0.5, 0.3333, 0.4426], ["Si", 0.6667, 0.6667, 0.4426], ["Si", 0.8333, 0.0, 0.4426], ["Si", 0.6667, 0.1667, 0.4426], ["Si", 0.8333, 0.5, 0.4426], ["Si", 0.0, 0.8333, 0.4426], ["Si", 0.0, 0.3333, 0.4426], ["C", 1.0, 0.5, 0.4287], ["C", 0.1667, 0.8333, 0.4287], ["C", 0.0, 0.0, 0.4287], ["C", 0.1667, 0.3333, 0.4287], ["C", 0.3333, 0.6667, 0.4287], ["C", 0.3333, 0.1667, 0.4287], ["C", 0.5, 0.5, 0.4287], ["C", 0.6667, 0.8333, 0.4287], ["C", 0.5, 1.0, 0.4287], ["C", 0.6667, 0.3333, 0.4287], ["C", 0.8333, 0.6667, 0.4287], ["C", 0.8333, 0.1667, 0.4287], ["Si", 1.0, 0.5, 0.3865], ["Si", 0.1667, 0.8333, 0.3865], ["Si", 0.0, 0.0, 0.3865], ["Si", 0.1667, 0.3333, 0.3865], ["Si", 0.3333, 0.6667, 0.3865], ["Si", 0.3333, 0.1667, 0.3865], ["Si", 0.5, 0.5, 0.3865], ["Si", 0.6667, 0.8333, 0.3865], ["Si", 0.5, 1.0, 0.3865], ["Si", 0.6667, 0.3333, 0.3865], ["Si", 0.8333, 0.6667, 0.3865], ["Si", 0.8333, 0.1667, 0.3865], ["C", 0.1667, 0.6667, 0.3724], ["C", 0.3333, 0.0, 0.3724], ["C", 0.1667, 0.1667, 0.3724], ["C", 0.3333, 0.5, 0.3724], ["C", 0.5, 0.8333, 0.3724], ["C", 0.5, 0.3333, 0.3724], ["C", 0.6667, 0.6667, 0.3724], ["C", 0.8333, 0.0, 0.3724], ["C", 0.6667, 0.1667, 0.3724], ["C", 0.8333, 0.5, 0.3724], ["C", 0.0, 0.8333, 0.3724], ["C", 0.0, 0.3333, 0.3724], ["H", 0.1667, 0.6667, 0.3486], ["H", 0.3333, 0.0, 0.3486], ["H", 0.1667, 0.1667, 0.3486], ["H", 0.3333, 0.5, 0.3486], ["H", 0.5, 0.8333, 0.3486], ["H", 0.5, 0.3333, 0.3486], ["H", 0.6667, 0.6667, 0.3486], ["H", 0.8333, 0.0, 0.3486], ["H", 0.6667, 0.1667, 0.3486], ["H", 0.8333, 0.5, 0.3486], ["H", 0.0, 0.8333, 0.3486], ["H", 0.0, 0.3333, 0.3486], ["Si", 0.9969, 0.4953, 0.9994], ["Si", 0.1588, 0.8266, 0.9986], ["Si", 0.995, 0.9952, 0.0001], ["Si", 0.1598, 0.3255, 0.0], ["Si", 0.3293, 0.662, 0.0002], ["Si", 0.3306, 0.1646, 0.9982], ["Si", 0.4934, 0.4917, 0.0011], ["Si", 0.6598, 0.8266, 0.9997], ["Si", 0.4947, 0.9909, 0.9997], ["Si", 0.6633, 0.3281, 0.9999], ["Si", 0.8293, 0.6624, 0.0005], ["Si", 0.8276, 0.1623, 0.9996], ["C", 0.1628, 0.6627, 0.0136], ["C", 0.3283, 0.9955, 0.0121], ["C", 0.1633, 0.162, 0.0136], ["C", 0.3271, 0.4934, 0.0138], ["C", 0.4957, 0.8268, 0.0145], ["C", 0.4972, 0.3279, 0.014], ["C", 0.6621, 0.6616, 0.0138], ["C", 0.8275, 0.9954, 0.0133], ["C", 0.6618, 0.1608, 0.0136], ["C", 0.8309, 0.4963, 0.0135], ["C", 0.9952, 0.8295, 0.0139], ["C", 0.9951, 0.3282, 0.0138], ["Si", 0.166, 0.6662, 0.0558], ["Si", 0.3323, 0.9993, 0.0552], ["Si", 0.1664, 0.166, 0.0559], ["Si", 0.3319, 0.4988, 0.0561], ["Si", 0.4993, 0.8322, 0.0563], ["Si", 0.4995, 0.3321, 0.0561], ["Si", 0.666, 0.666, 0.0561], ["Si", 0.8321, 0.9993, 0.0558], ["Si", 0.6659, 0.1656, 0.0559], ["Si", 0.8332, 0.4995, 0.0559], ["Si", 0.9994, 0.8328, 0.056], ["Si", 0.9992, 0.3325, 0.056], ["C", 0.1667, 0.5, 0.0701], ["C", 0.3333, 0.8333, 0.0701], ["C", 0.1667, 1.0, 0.0701], ["C", 0.3333, 0.3333, 0.0701], ["C", 0.5, 0.6667, 0.0701], ["C", 0.5, 0.1667, 0.0701], ["C", 0.6667, 0.5, 0.0701], ["C", 0.8333, 0.8333, 0.0701], ["C", 0.6667, 1.0, 0.0701], ["C", 0.8333, 0.3333, 0.0701], ["C", 0.0, 0.6667, 0.0701], ["C", 0.0, 0.1667, 0.0701], ["Si", 0.1667, 0.5, 0.1123], ["Si", 0.3333, 0.8333, 0.1123], ["Si", 0.1667, 1.0, 0.1123], ["Si", 0.3333, 0.3333, 0.1123], ["Si", 0.5, 0.6667, 0.1123], ["Si", 0.5, 0.1667, 0.1123], ["Si", 0.6667, 0.5, 0.1123], ["Si", 0.8333, 0.8333, 0.1123], ["Si", 0.6667, 1.0, 0.1123], ["Si", 0.8333, 0.3333, 0.1123], ["Si", 0.0, 0.6667, 0.1123], ["Si", 0.0, 0.1667, 0.1123], ["C", 0.1667, 0.6667, 0.1263], ["C", 0.3333, 0.0, 0.1263], ["C", 0.1667, 0.1667, 0.1263], ["C", 0.3333, 0.5, 0.1263], ["C", 0.5, 0.8333, 0.1263], ["C", 0.5, 0.3333, 0.1263], ["C", 0.6667, 0.6667, 0.1263], ["C", 0.8333, 0.0, 0.1263], ["C", 0.6667, 0.1667, 0.1263], ["C", 0.8333, 0.5, 0.1263], ["C", 0.0, 0.8333, 0.1263], ["C", 0.0, 0.3333, 0.1263], ["Si", 0.1667, 0.6667, 0.1684], ["Si", 0.3333, 0.0, 0.1684], ["Si", 0.1667, 0.1667, 0.1684], ["Si", 0.3333, 0.5, 0.1684], ["Si", 0.5, 0.8333, 0.1684], ["Si", 0.5, 0.3333, 0.1684], ["Si", 0.6667, 0.6667, 0.1684], ["Si", 0.8333, 0.0, 0.1684], ["Si", 0.6667, 0.1667, 0.1684], ["Si", 0.8333, 0.5, 0.1684], ["Si", 0.0, 0.8333, 0.1684], ["Si", 0.0, 0.3333, 0.1684], ["C", 1.0, 0.5, 0.1823], ["C", 0.1667, 0.8333, 0.1823], ["C", 0.0, 0.0, 0.1823], ["C", 0.1667, 0.3333, 0.1823], ["C", 0.3333, 0.6667, 0.1823], ["C", 0.3333, 0.1667, 0.1823], ["C", 0.5, 0.5, 0.1823], ["C", 0.6667, 0.8333, 0.1823], ["C", 0.5, 1.0, 0.1823], ["C", 0.6667, 0.3333, 0.1823], ["C", 0.8333, 0.6667, 0.1823], ["C", 0.8333, 0.1667, 0.1823], ["Si", 1.0, 0.5, 0.2246], ["Si", 0.1667, 0.8333, 0.2246], ["Si", 0.0, 0.0, 0.2246], ["Si", 0.1667, 0.3333, 0.2246], ["Si", 0.3333, 0.6667, 0.2246], ["Si", 0.3333, 0.1667, 0.2246], ["Si", 0.5, 0.5, 0.2246], ["Si", 0.6667, 0.8333, 0.2246], ["Si", 0.5, 1.0, 0.2246], ["Si", 0.6667, 0.3333, 0.2246], ["Si", 0.8333, 0.6667, 0.2246], ["Si", 0.8333, 0.1667, 0.2246], ["C", 0.1667, 0.6667, 0.2386], ["C", 0.3333, 0.0, 0.2386], ["C", 0.1667, 0.1667, 0.2386], ["C", 0.3333, 0.5, 0.2386], ["C", 0.5, 0.8333, 0.2386], ["C", 0.5, 0.3333, 0.2386], ["C", 0.6667, 0.6667, 0.2386], ["C", 0.8333, 0.0, 0.2386], ["C", 0.6667, 0.1667, 0.2386], ["C", 0.8333, 0.5, 0.2386], ["C", 0.0, 0.8333, 0.2386], ["C", 0.0, 0.3333, 0.2386], ["H", 0.1667, 0.6667, 0.2625], ["H", 0.3333, 0.0, 0.2625], ["H", 0.1667, 0.1667, 0.2625], ["H", 0.3333, 0.5, 0.2625], ["H", 0.5, 0.8333, 0.2625], ["H", 0.5, 0.3333, 0.2625], ["H", 0.6667, 0.6667, 0.2625], ["H", 0.8333, 0.0, 0.2625], ["H", 0.6667, 0.1667, 0.2625], ["H", 0.8333, 0.5, 0.2625], ["H", 0.0, 0.8333, 0.2625], ["H", 0.0, 0.3333, 0.2625], ["O", 0.1646, 0.3464, 0.7901], ["Hf", 0.4175, 0.5793, 0.6835], ["Hf", 0.1776, 0.0425, 0.8717], ["O", 0.4891, 0.8514, 0.7815], ["Hf", 0.8255, 0.0204, 0.679], ["O", 0.4895, 0.9985, 0.6487], ["O", 0.3934, 0.0926, 0.7833], ["O", 0.6713, 0.3237, 0.9636], ["O", 0.0182, 0.1974, 0.6936], ["O", 0.18, 0.1138, 0.8289], ["O", 0.1788, 0.3509, 0.648], ["Hf", 0.6636, 0.9558, 0.8087], ["O", 0.7966, 0.9937, 0.9113], ["O", 0.8228, 0.7242, 0.9072], ["Y", 0.7152, 0.492, 0.8735], ["Hf", 0.2074, 0.7531, 0.8737], ["Hf", 0.7757, 0.7354, 0.7376], ["O", 0.3488, 0.3817, 0.701], ["O", 0.5952, 0.3202, 0.7083], ["Y", 0.3059, 0.8823, 0.804], ["O", 0.6237, 0.6394, 0.8612], ["O", 0.6483, 0.8127, 0.9627], ["O", 0.8288, 0.166, 0.962], ["O", 0.8516, 0.4939, 0.9137], ["O", 0.4679, 0.3628, 0.7979], ["Hf", 0.0245, 0.382, 0.6757], ["O", 0.6069, 0.5933, 0.7075], ["O", 0.3244, 0.6531, 0.9636], ["O", 0.761, 0.2913, 0.8775], ["O", 0.6559, 0.3586, 0.7609], ["O", 0.9541, 0.9381, 0.8562], ["Y", 0.0753, 0.6081, 0.7324], ["O", 0.6991, 0.1273, 0.7708], ["Hf", 0.9368, 0.6058, 0.8069], ["O", 0.8188, 0.3669, 0.8078], ["O", 0.8772, 0.4083, 0.699], ["O", 0.4974, 0.9692, 0.964], ["O", 0.3226, 0.2238, 0.746], ["O", 0.1981, 0.8143, 0.7601], ["O", 0.1393, 0.1525, 0.9065], ["Hf", 0.9918, 0.7012, 0.9298], ["O", 0.1009, 0.5704, 0.793], ["Y", 0.7253, 0.4968, 0.6775], ["Hf", 0.7723, 0.8463, 0.8782], ["Hf", 0.2653, 0.0015, 0.7393], ["O", 0.884, 0.079, 0.804], ["O", 0.0167, 0.3386, 0.8363], ["O", 0.5554, 0.2907, 0.8466], ["Hf", 0.2565, 0.2181, 0.7897], ["O", 0.5103, 0.5261, 0.6492], ["O", 0.8233, 0.6618, 0.9632], ["O", 0.3203, 0.4619, 0.9141], ["Hf", 0.6456, 0.633, 0.9371], ["O", 0.9891, 0.0008, 0.9637], ["O", 0.3234, 0.7371, 0.8366], ["O", 0.9892, 0.5882, 0.8553], ["Hf", 0.9799, 0.1308, 0.9338], ["O", 0.1006, 0.0196, 0.7726], ["O", 0.1813, 0.8457, 0.6484], ["O", 0.108, 0.8516, 0.8959], ["O", 0.8596, 0.186, 0.6481], ["Hf", 0.5958, 0.5872, 0.8084], ["O", 0.0125, 0.01, 0.6501], ["Hf", 0.1843, 0.5034, 0.9359], ["Hf", 0.3601, 0.8576, 0.6783], ["O", 0.4708, 0.7764, 0.7046], ["O", 0.7434, 0.547, 0.8245], ["O", 0.3514, 0.6865, 0.6501], ["O", 0.012, 0.511, 0.6457], ["O", 0.9859, 0.3205, 0.9148], ["O", 0.7355, 0.8064, 0.8096], ["O", 0.2126, 0.5379, 0.8693], ["Hf", 0.5095, 0.4003, 0.7366], ["O", 0.3336, 0.1831, 0.9622], ["O", 0.8667, 0.8775, 0.7002], ["O", 0.7199, 0.0815, 0.7093], ["O", 0.9371, 0.3709, 0.7506], ["O", 0.5928, 0.5881, 0.763], ["O", 0.411, 0.5556, 0.8275], ["Hf", 0.9669, 0.9228, 0.807], ["O", 0.1944, 0.5314, 0.6996], ["O", 0.9981, 0.4889, 0.9626], ["O", 0.5752, 0.0736, 0.8272], ["O", 0.5699, 0.4476, 0.9128], ["Hf", 0.9767, 0.4096, 0.8738], ["O", 0.6708, 0.338, 0.6458], ["Hf", 0.2055, 0.2048, 0.6783], ["O", 0.438, 0.0006, 0.72], ["Hf", 0.7783, 0.2954, 0.9311], ["O", 0.315, 0.9669, 0.8562], ["O", 0.1651, 0.0282, 0.7022], ["O", 0.6211, 0.8784, 0.8543], ["Hf", 0.5665, 0.9105, 0.9289], ["O", 0.3266, 0.1823, 0.6477], ["Hf", 0.5726, 0.9245, 0.7394], ["Hf", 0.207, 0.5117, 0.8218], ["O", 0.5732, 0.7331, 0.9086], ["O", 0.9045, 0.6672, 0.7124], ["O", 0.1243, 0.6273, 0.9118], ["Hf", 0.5918, 0.255, 0.8019], ["O", 0.1463, 0.318, 0.9625], ["O", 0.1305, 0.8082, 0.9628], ["O", 0.8659, 0.6917, 0.6486], ["O", 0.8878, 0.7202, 0.7758], ["Hf", 0.9309, 0.2802, 0.7902], ["Hf", 0.0205, 0.8331, 0.6804], ["Hf", 0.3628, 0.3009, 0.9254], ["O", 0.3802, 0.1712, 0.8933], ["Hf", 0.5287, 0.1239, 0.8702], ["O", 0.6881, 0.8691, 0.6493], ["Hf", 0.4487, 0.6749, 0.8687], ["Hf", 0.737, 0.2685, 0.7301], ["O", 0.1775, 0.8, 0.7022], ["O", 0.4024, 0.8199, 0.896], ["O", 0.6084, 0.1058, 0.913], ["O", 0.4903, 0.4861, 0.9645], ["O", 0.0718, 0.8122, 0.8206], ["O", 0.7276, 0.8835, 0.7496]]}, "structure_after_r2scan": {"lattice_angstrom": [[9.228, 5.328, 0.0], [-9.228, 5.328, 0.0], [0.0, 0.0, 44.848]], "sites_fractional": [["Si", 0.0043, 0.5059, 0.6098], ["Si", 0.1735, 0.84, 0.6112], ["Si", 0.0055, 0.0054, 0.612], ["Si", 0.1719, 0.3401, 0.6107], ["Si", 0.3393, 0.6734, 0.6119], ["Si", 0.3372, 0.1735, 0.6115], ["Si", 0.5056, 0.5072, 0.6122], ["Si", 0.6732, 0.8422, 0.6126], ["Si", 0.5029, 0.0051, 0.612], ["Si", 0.67, 0.3365, 0.6104], ["Si", 0.8423, 0.6741, 0.6114], ["Si", 0.8393, 0.1732, 0.6111], ["C", 0.1731, 0.6731, 0.5974], ["C", 0.338, 0.0066, 0.5975], ["C", 0.1694, 0.1717, 0.5974], ["C", 0.3385, 0.5065, 0.5979], ["C", 0.5048, 0.8384, 0.598], ["C", 0.503, 0.3394, 0.5974], ["C", 0.673, 0.6735, 0.5986], ["C", 0.8393, 0.0055, 0.5977], ["C", 0.6704, 0.1689, 0.5975], ["C", 0.8374, 0.5058, 0.5967], ["C", 0.0066, 0.84, 0.5976], ["C", 0.0048, 0.3385, 0.5967], ["Si", 0.1682, 0.668, 0.5551], ["Si", 0.3342, 0.0012, 0.5553], ["Si", 0.1666, 0.1672, 0.5552], ["Si", 0.3343, 0.5012, 0.5553], ["Si", 0.5008, 0.8341, 0.5555], ["Si", 0.5001, 0.3344, 0.5553], ["Si", 0.6677, 0.6677, 0.5557], ["Si", 0.8344, 0.0008, 0.5553], ["Si", 0.667, 0.1663, 0.5552], ["Si", 0.8337, 0.5011, 0.5549], ["Si", 0.0011, 0.8346, 0.5552], ["Si", 0.0006, 0.3337, 0.5548], ["C", 0.1667, 0.5, 0.541], ["C", 0.3333, 0.8333, 0.541], ["C", 0.1667, 1.0, 0.541], ["C", 0.3333, 0.3333, 0.541], ["C", 0.5, 0.6667, 0.541], ["C", 0.5, 0.1667, 0.541], ["C", 0.6667, 0.5, 0.541], ["C", 0.8333, 0.8333, 0.541], ["C", 0.6667, 1.0, 0.541], ["C", 0.8333, 0.3333, 0.541], ["C", 0.0, 0.6667, 0.541], ["C", 0.0, 0.1667, 0.541], ["Si", 0.1667, 0.5, 0.4988], ["Si", 0.3333, 0.8333, 0.4988], ["Si", 0.1667, 1.0, 0.4988], ["Si", 0.3333, 0.3333, 0.4988], ["Si", 0.5, 0.6667, 0.4988], ["Si", 0.5, 0.1667, 0.4988], ["Si", 0.6667, 0.5, 0.4988], ["Si", 0.8333, 0.8333, 0.4988], ["Si", 0.6667, 1.0, 0.4988], ["Si", 0.8333, 0.3333, 0.4988], ["Si", 0.0, 0.6667, 0.4988], ["Si", 0.0, 0.1667, 0.4988], ["C", 0.1667, 0.6667, 0.4847], ["C", 0.3333, 0.0, 0.4847], ["C", 0.1667, 0.1667, 0.4847], ["C", 0.3333, 0.5, 0.4847], ["C", 0.5, 0.8333, 0.4847], ["C", 0.5, 0.3333, 0.4847], ["C", 0.6667, 0.6667, 0.4847], ["C", 0.8333, 0.0, 0.4847], ["C", 0.6667, 0.1667, 0.4847], ["C", 0.8333, 0.5, 0.4847], ["C", 0.0, 0.8333, 0.4847], ["C", 0.0, 0.3333, 0.4847], ["Si", 0.1667, 0.6667, 0.4426], ["Si", 0.3333, 0.0, 0.4426], ["Si", 0.1667, 0.1667, 0.4426], ["Si", 0.3333, 0.5, 0.4426], ["Si", 0.5, 0.8333, 0.4426], ["Si", 0.5, 0.3333, 0.4426], ["Si", 0.6667, 0.6667, 0.4426], ["Si", 0.8333, 0.0, 0.4426], ["Si", 0.6667, 0.1667, 0.4426], ["Si", 0.8333, 0.5, 0.4426], ["Si", 0.0, 0.8333, 0.4426], ["Si", 0.0, 0.3333, 0.4426], ["C", 1.0, 0.5, 0.4287], ["C", 0.1667, 0.8333, 0.4287], ["C", 0.0, 0.0, 0.4287], ["C", 0.1667, 0.3333, 0.4287], ["C", 0.3333, 0.6667, 0.4287], ["C", 0.3333, 0.1667, 0.4287], ["C", 0.5, 0.5, 0.4287], ["C", 0.6667, 0.8333, 0.4287], ["C", 0.5, 1.0, 0.4287], ["C", 0.6667, 0.3333, 0.4287], ["C", 0.8333, 0.6667, 0.4287], ["C", 0.8333, 0.1667, 0.4287], ["Si", 1.0, 0.5, 0.3865], ["Si", 0.1667, 0.8333, 0.3865], ["Si", 0.0, 0.0, 0.3865], ["Si", 0.1667, 0.3333, 0.3865], ["Si", 0.3333, 0.6667, 0.3865], ["Si", 0.3333, 0.1667, 0.3865], ["Si", 0.5, 0.5, 0.3865], ["Si", 0.6667, 0.8333, 0.3865], ["Si", 0.5, 1.0, 0.3865], ["Si", 0.6667, 0.3333, 0.3865], ["Si", 0.8333, 0.6667, 0.3865], ["Si", 0.8333, 0.1667, 0.3865], ["C", 0.1667, 0.6667, 0.3724], ["C", 0.3333, 0.0, 0.3724], ["C", 0.1667, 0.1667, 0.3724], ["C", 0.3333, 0.5, 0.3724], ["C", 0.5, 0.8333, 0.3724], ["C", 0.5, 0.3333, 0.3724], ["C", 0.6667, 0.6667, 0.3724], ["C", 0.8333, 0.0, 0.3724], ["C", 0.6667, 0.1667, 0.3724], ["C", 0.8333, 0.5, 0.3724], ["C", 0.0, 0.8333, 0.3724], ["C", 0.0, 0.3333, 0.3724], ["H", 0.1667, 0.6667, 0.3486], ["H", 0.3333, 0.0, 0.3486], ["H", 0.1667, 0.1667, 0.3486], ["H", 0.3333, 0.5, 0.3486], ["H", 0.5, 0.8333, 0.3486], ["H", 0.5, 0.3333, 0.3486], ["H", 0.6667, 0.6667, 0.3486], ["H", 0.8333, 0.0, 0.3486], ["H", 0.6667, 0.1667, 0.3486], ["H", 0.8333, 0.5, 0.3486], ["H", 0.0, 0.8333, 0.3486], ["H", 0.0, 0.3333, 0.3486], ["Si", 0.9963, 0.4947, 0.9994], ["Si", 0.1575, 0.825, 0.9983], ["Si", 0.9941, 0.9938, 0.0001], ["Si", 0.159, 0.3243, 0.9998], ["Si", 0.3284, 0.6612, 0.9999], ["Si", 0.3295, 0.1633, 0.9981], ["Si", 0.4917, 0.4902, 0.0009], ["Si", 0.6589, 0.8253, 0.9997], ["Si", 0.4936, 0.99, 0.9997], ["Si", 0.6619, 0.3261, 0.9998], ["Si", 0.8282, 0.6605, 0.0006], ["Si", 0.8265, 0.1608, 0.9997], ["C", 0.1625, 0.6622, 0.0135], ["C", 0.3272, 0.9943, 0.0118], ["C", 0.1624, 0.1609, 0.0134], ["C", 0.3261, 0.4928, 0.0136], ["C", 0.4948, 0.8258, 0.0143], ["C", 0.4961, 0.3268, 0.0139], ["C", 0.6609, 0.6601, 0.0137], ["C", 0.8268, 0.9942, 0.0132], ["C", 0.6608, 0.1595, 0.0137], ["C", 0.8298, 0.4948, 0.0135], ["C", 0.9943, 0.8282, 0.0138], ["C", 0.9944, 0.3272, 0.0135], ["Si", 0.166, 0.6661, 0.0557], ["Si", 0.332, 0.999, 0.0551], ["Si", 0.1662, 0.1658, 0.0558], ["Si", 0.3316, 0.4986, 0.056], ["Si", 0.4991, 0.8319, 0.0562], ["Si", 0.4993, 0.3318, 0.056], ["Si", 0.6657, 0.6657, 0.0561], ["Si", 0.8318, 0.999, 0.0558], ["Si", 0.6656, 0.1653, 0.0559], ["Si", 0.833, 0.4992, 0.0559], ["Si", 0.9992, 0.8325, 0.0559], ["Si", 0.9991, 0.3323, 0.0559], ["C", 0.1667, 0.5, 0.0701], ["C", 0.3333, 0.8333, 0.0701], ["C", 0.1667, 1.0, 0.0701], ["C", 0.3333, 0.3333, 0.0701], ["C", 0.5, 0.6667, 0.0701], ["C", 0.5, 0.1667, 0.0701], ["C", 0.6667, 0.5, 0.0701], ["C", 0.8333, 0.8333, 0.0701], ["C", 0.6667, 1.0, 0.0701], ["C", 0.8333, 0.3333, 0.0701], ["C", 0.0, 0.6667, 0.0701], ["C", 0.0, 0.1667, 0.0701], ["Si", 0.1667, 0.5, 0.1123], ["Si", 0.3333, 0.8333, 0.1123], ["Si", 0.1667, 1.0, 0.1123], ["Si", 0.3333, 0.3333, 0.1123], ["Si", 0.5, 0.6667, 0.1123], ["Si", 0.5, 0.1667, 0.1123], ["Si", 0.6667, 0.5, 0.1123], ["Si", 0.8333, 0.8333, 0.1123], ["Si", 0.6667, 1.0, 0.1123], ["Si", 0.8333, 0.3333, 0.1123], ["Si", 0.0, 0.6667, 0.1123], ["Si", 0.0, 0.1667, 0.1123], ["C", 0.1667, 0.6667, 0.1263], ["C", 0.3333, 0.0, 0.1263], ["C", 0.1667, 0.1667, 0.1263], ["C", 0.3333, 0.5, 0.1263], ["C", 0.5, 0.8333, 0.1263], ["C", 0.5, 0.3333, 0.1263], ["C", 0.6667, 0.6667, 0.1263], ["C", 0.8333, 0.0, 0.1263], ["C", 0.6667, 0.1667, 0.1263], ["C", 0.8333, 0.5, 0.1263], ["C", 0.0, 0.8333, 0.1263], ["C", 0.0, 0.3333, 0.1263], ["Si", 0.1667, 0.6667, 0.1684], ["Si", 0.3333, 0.0, 0.1684], ["Si", 0.1667, 0.1667, 0.1684], ["Si", 0.3333, 0.5, 0.1684], ["Si", 0.5, 0.8333, 0.1684], ["Si", 0.5, 0.3333, 0.1684], ["Si", 0.6667, 0.6667, 0.1684], ["Si", 0.8333, 0.0, 0.1684], ["Si", 0.6667, 0.1667, 0.1684], ["Si", 0.8333, 0.5, 0.1684], ["Si", 0.0, 0.8333, 0.1684], ["Si", 0.0, 0.3333, 0.1684], ["C", 1.0, 0.5, 0.1823], ["C", 0.1667, 0.8333, 0.1823], ["C", 0.0, 0.0, 0.1823], ["C", 0.1667, 0.3333, 0.1823], ["C", 0.3333, 0.6667, 0.1823], ["C", 0.3333, 0.1667, 0.1823], ["C", 0.5, 0.5, 0.1823], ["C", 0.6667, 0.8333, 0.1823], ["C", 0.5, 1.0, 0.1823], ["C", 0.6667, 0.3333, 0.1823], ["C", 0.8333, 0.6667, 0.1823], ["C", 0.8333, 0.1667, 0.1823], ["Si", 1.0, 0.5, 0.2246], ["Si", 0.1667, 0.8333, 0.2246], ["Si", 0.0, 0.0, 0.2246], ["Si", 0.1667, 0.3333, 0.2246], ["Si", 0.3333, 0.6667, 0.2246], ["Si", 0.3333, 0.1667, 0.2246], ["Si", 0.5, 0.5, 0.2246], ["Si", 0.6667, 0.8333, 0.2246], ["Si", 0.5, 1.0, 0.2246], ["Si", 0.6667, 0.3333, 0.2246], ["Si", 0.8333, 0.6667, 0.2246], ["Si", 0.8333, 0.1667, 0.2246], ["C", 0.1667, 0.6667, 0.2386], ["C", 0.3333, 0.0, 0.2386], ["C", 0.1667, 0.1667, 0.2386], ["C", 0.3333, 0.5, 0.2386], ["C", 0.5, 0.8333, 0.2386], ["C", 0.5, 0.3333, 0.2386], ["C", 0.6667, 0.6667, 0.2386], ["C", 0.8333, 0.0, 0.2386], ["C", 0.6667, 0.1667, 0.2386], ["C", 0.8333, 0.5, 0.2386], ["C", 0.0, 0.8333, 0.2386], ["C", 0.0, 0.3333, 0.2386], ["H", 0.1667, 0.6667, 0.2625], ["H", 0.3333, 0.0, 0.2625], ["H", 0.1667, 0.1667, 0.2625], ["H", 0.3333, 0.5, 0.2625], ["H", 0.5, 0.8333, 0.2625], ["H", 0.5, 0.3333, 0.2625], ["H", 0.6667, 0.6667, 0.2625], ["H", 0.8333, 0.0, 0.2625], ["H", 0.6667, 0.1667, 0.2625], ["H", 0.8333, 0.5, 0.2625], ["H", 0.0, 0.8333, 0.2625], ["H", 0.0, 0.3333, 0.2625], ["O", 0.1575, 0.3337, 0.7901], ["Hf", 0.4128, 0.5724, 0.6832], ["Hf", 0.171, 0.0333, 0.8724], ["O", 0.4827, 0.8396, 0.7819], ["Hf", 0.8222, 0.013, 0.6788], ["O", 0.487, 0.9926, 0.6487], ["O", 0.3854, 0.0826, 0.7837], ["O", 0.6677, 0.3184, 0.9635], ["O", 0.0142, 0.1904, 0.6933], ["O", 0.1728, 0.1017, 0.829], ["O", 0.1768, 0.3468, 0.6481], ["Hf", 0.6553, 0.9422, 0.8094], ["O", 0.7933, 0.9857, 0.9111], ["O", 0.817, 0.7129, 0.9067], ["Y", 0.7102, 0.4831, 0.8738], ["Hf", 0.1985, 0.7424, 0.8733], ["Hf", 0.7704, 0.7258, 0.7375], ["O", 0.3442, 0.3754, 0.7011], ["O", 0.5885, 0.3132, 0.7079], ["Y", 0.2997, 0.8721, 0.8041], ["O", 0.6155, 0.6256, 0.8615], ["O", 0.6463, 0.8088, 0.9626], ["O", 0.8271, 0.1629, 0.962], ["O", 0.8454, 0.4834, 0.9141], ["O", 0.4597, 0.3521, 0.7982], ["Hf", 0.0179, 0.3738, 0.6755], ["O", 0.6028, 0.5864, 0.7077], ["O", 0.3239, 0.6524, 0.9629], ["O", 0.7524, 0.2814, 0.8779], ["O", 0.646, 0.3452, 0.7607], ["O", 0.9471, 0.9282, 0.8567], ["Y", 0.0677, 0.5983, 0.7321], ["O", 0.6901, 0.1151, 0.7698], ["Hf", 0.9288, 0.5937, 0.807], ["O", 0.8099, 0.3531, 0.8073], ["O", 0.8699, 0.399, 0.6987], ["O", 0.4958, 0.9685, 0.9639], ["O", 0.3167, 0.213, 0.7458], ["O", 0.1925, 0.8034, 0.7603], ["O", 0.1352, 0.1486, 0.9064], ["Hf", 0.987, 0.6918, 0.9302], ["O", 0.0885, 0.5525, 0.7927], ["Y", 0.7199, 0.491, 0.6774], ["Hf", 0.7632, 0.8359, 0.8783], ["Hf", 0.2597, 0.9907, 0.7391], ["O", 0.8743, 0.0676, 0.804], ["O", 0.0068, 0.3271, 0.8362], ["O", 0.5487, 0.2803, 0.8467], ["Hf", 0.2491, 0.2053, 0.7897], ["O", 0.5082, 0.5214, 0.6492], ["O", 0.8208, 0.6568, 0.9632], ["O", 0.3195, 0.4624, 0.9124], ["Hf", 0.6435, 0.6264, 0.9375], ["O", 0.9872, 0.9978, 0.9636], ["O", 0.3091, 0.7222, 0.8365], ["O", 0.9787, 0.576, 0.8554], ["Hf", 0.9739, 0.1234, 0.9337], ["O", 0.0923, 0.0078, 0.7729], ["O", 0.1791, 0.8414, 0.6484], ["O", 0.1017, 0.8426, 0.896], ["O", 0.8574, 0.1802, 0.648], ["Hf", 0.5871, 0.575, 0.809], ["O", 0.0099, 0.005, 0.65], ["Hf", 0.1809, 0.4993, 0.936], ["Hf", 0.3563, 0.8508, 0.6777], ["O", 0.4668, 0.7691, 0.7045], ["O", 0.7339, 0.5321, 0.8242], ["O", 0.348, 0.6815, 0.6499], ["O", 0.0094, 0.505, 0.6458], ["O", 0.9803, 0.3129, 0.9151], ["O", 0.7298, 0.7945, 0.8103], ["O", 0.2015, 0.5229, 0.8689], ["Hf", 0.5026, 0.391, 0.7365], ["O", 0.3316, 0.1799, 0.9619], ["O", 0.8634, 0.8704, 0.7002], ["O", 0.715, 0.0715, 0.7092], ["O", 0.9274, 0.3594, 0.7502], ["O", 0.5883, 0.5777, 0.7635], ["O", 0.4026, 0.5447, 0.8282], ["Hf", 0.961, 0.913, 0.8078], ["O", 0.189, 0.5246, 0.6994], ["O", 0.9995, 0.4902, 0.9626], ["O", 0.5672, 0.0618, 0.8272], ["O", 0.5645, 0.4397, 0.913], ["Hf", 0.9691, 0.3988, 0.8739], ["O", 0.6699, 0.3347, 0.6457], ["Hf", 0.2014, 0.1981, 0.6782], ["O", 0.4358, 0.9954, 0.7205], ["Hf", 0.77, 0.284, 0.9311], ["O", 0.3081, 0.9569, 0.8564], ["O", 0.1625, 0.0219, 0.7019], ["O", 0.6096, 0.863, 0.8546], ["Hf", 0.5546, 0.897, 0.9295], ["O", 0.324, 0.1782, 0.6476], ["Hf", 0.5677, 0.9154, 0.7398], ["Hf", 0.1983, 0.4986, 0.8216], ["O", 0.5711, 0.7251, 0.9089], ["O", 0.9007, 0.6598, 0.7121], ["O", 0.1143, 0.6148, 0.911], ["Hf", 0.5848, 0.245, 0.8019], ["O", 0.1467, 0.3167, 0.962], ["O", 0.1288, 0.8048, 0.9624], ["O", 0.8631, 0.686, 0.6484], ["O", 0.8819, 0.7073, 0.7757], ["Hf", 0.9242, 0.2699, 0.7897], ["Hf", 0.0172, 0.8267, 0.6803], ["Hf", 0.3575, 0.2955, 0.9252], ["O", 0.3749, 0.164, 0.8934], ["Hf", 0.5218, 0.1143, 0.8702], ["O", 0.6858, 0.8635, 0.649], ["Hf", 0.4363, 0.6541, 0.8704], ["Hf", 0.7277, 0.2568, 0.7295], ["O", 0.175, 0.7949, 0.7025], ["O", 0.3904, 0.8004, 0.8966], ["O", 0.6015, 0.0913, 0.9124], ["O", 0.4852, 0.4829, 0.9643], ["O", 0.0642, 0.8, 0.821], ["O", 0.7215, 0.8728, 0.7497]]}, "definitions": "The barrier for holes is the channel's valence edge less the insulator's, and that for electrons is the insulator's conduction edge less the channel's. By our own rule, the glass's valence edge passes over one filled level for every 20 anions, which in oxides usually puts it 0.2 to 0.7 eV under the highest, and with nitrogen can put it further. Its conduction edge passes over up to as many empty levels that are spread over fewer than ten atoms.", "run_times": ["r²SCAN and HSE06 on the channel's crystal (8 atoms): 8 s on 16 vCPUs (Intel Xeon).", "melt, quench and vibrations of the glass with PET-MAD, 6 runs (106 atoms): 2,317 to 2,906 s each on 4 vCPUs (AMD EPYC).", "r²SCAN relaxation of the glass in the DFT code, 6 runs (106 atoms): 122 to 735 s each on 16 vCPUs (AMD EPYC, Intel Xeon).", "levels of the glass in the DFT code, once with HSE06 and twice with dielectric-dependent PBE0, 6 runs (106 atoms): 489 to 1,132 s each on 16 vCPUs (AMD EPYC, Intel Xeon).", "melt and quench of the insulator on the channel with PET-MAD, 10 runs (286 atoms): 1,287 to 5,938 s each on 16 vCPUs (AMD EPYC).", "r²SCAN relaxation of the stack in the DFT code, 10 runs (382 atoms): 294 to 981 s each on 16 vCPUs (AMD EPYC, Intel Xeon)."]}